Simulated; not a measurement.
{"formula": "C6H16FeN2O6P2", "space_group": "P-1", "property": "band gap", "method": {"name": "HSE06, without phonons or spin–orbit coupling, but for the values that name the coupling", "program": "dft", "known_error": ""}, "notes": ["If this gap lies between the filled and the empty d levels of Fe, HSE06 may overstate it, since in pyrite it sets such levels over 1 eV farther apart than GW does (Zhang and Jiang, 2021, Front. Chem. 9, 747972).", "Coordinates of k are in the reciprocal axes of the conventional cell."], "structure": {"cell": {"a": 7.412, "b": 8.525, "c": 10.835, "alpha": 96.17, "beta": 104.46, "gamma": 110.45}, "sites": [["N", "2i", 0.1447, 0.3732, 0.0236], ["N", "2i", 0.265, 0.117, 0.9094], ["H", "2i", 0.0044, 0.6111, 0.4659], ["H", "2i", 0.0788, 0.9102, 0.4478], ["H", "2i", 0.116, 0.5761, 0.3453], ["H", "2i", 0.1186, 0.7512, 0.7026], ["H", "2i", 0.1662, 0.2097, 0.4314], ["H", "2i", 0.2193, 0.6745, 0.8844], ["H", "2i", 0.1771, 0.166, 0.1732], ["H", "2i", 0.3066, 0.8817, 0.4552], ["H", "2i", 0.3087, 0.7324, 0.174], ["H", "2i", 0.3733, 0.1786, 0.6294], ["H", "2i", 0.3858, 0.5116, 0.5999], ["H", "2i", 0.3654, 0.1919, 0.3218], ["H", "2i", 0.36, 0.9197, 0.1109], ["H", "2i", 0.4542, 0.7068, 0.8583], ["H", "2i", 0.3934, 0.9365, 0.7071], ["H", "2i", 0.542, 0.4627, 0.7303], ["Fe", "2i", 0.167, 0.2607, 0.9015], ["C", "2i", 0.031, 0.6468, 0.3764], ["C", "2i", 0.1479, 0.8401, 0.3976], ["C", "2i", 0.2031, 0.1306, 0.2682], ["C", "2i", 0.2903, 0.6528, 0.811], ["C", "2i", 0.3446, 0.8699, 0.1981], ["C", "2i", 0.3886, 0.4191, 0.6625], ["P", "2i", 0.1261, 0.8948, 0.2364], ["P", "2i", 0.2107, 0.4191, 0.7565], ["O", "2i", 0.0903, 0.186, 0.3382], ["O", "2i", 0.1219, 0.4431, 0.1161], ["O", "2i", 0.2432, 0.733, 0.7053], ["O", "2i", 0.3313, 0.2578, 0.5798], ["O", "2i", 0.3081, -0.0033, 0.919], ["O", "2i", 0.474, 0.0504, 0.6953]], "relaxed_in": "r²SCAN+rVV10", "starting_structure": "a measured one from the Crystallography Open Database"}, "values": {"band_gap_eV": 3.39, "gap_type": "indirect, but nearly direct", "valence_top_at": "zone-boundary point k = (0.5, 0, 0)", "conduction_bottom_at": "Γ", "least_direct_gap_eV": 3.41, "least_direct_gap_at": "zone-boundary point k = (0.5, 0, −0.5)", "band_gap_with_spin_orbit_eV": 3.39}, "ground_state": {"method": "r²SCAN+rVV10", "program": "dft", "energy_above_hull_meV_per_atom": 426, "band_gap_eV": 2.43, "magnetic_order": "none"}, "notes_on_the_results": {"notes": ["Spin–orbit coupling doesn't change the gap in r²SCAN on this structure, and so is taken not to change HSE06's.", "The remaining notes are on the crystal's structure and ground state.", "Its volume ends 7% smaller than in the measured structure from which it began. The calculation leaves out thermal and zero-point expansion."]}, "run_times": {"this_property": ["HSE06 single point with band energies (66 atoms, 18 k-points, bands at 9 k-points): 50 s on 32 vCPUs (Intel Xeon).", "r²SCAN single point, 2 runs (66 atoms): 12 s (18 k-points) and 31 s (75 k-points) on 16 vCPUs (Intel Xeon).", "r²SCAN single point with band energies, 2 runs (66 atoms, 18 k-points): 64 s (bands at 86 k-points) and 73 s (bands at 76 k-points) on 16 vCPUs (Intel Xeon).", "r²SCAN+SOC single point with band energies (66 atoms, 18 k-points, with a search for the band edges over many further k-points): 21 s on 16 vCPUs (AMD EPYC).", "Together these used 80 vCPU-minutes.", "Of these, the runs added for a study of the band edges with spin–orbit coupling (methods run: r²SCAN, r²SCAN+SOC) used 54 vCPU-minutes.", "A calculation may also rest on runs that weren't added for it."]}}